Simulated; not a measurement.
{"formula": "Mg2Fe3Ge", "space_group": "P6_3/mmc", "property": "band gap", "method": {"name": "HSE06, without phonons or spin–orbit coupling", "program": "dft", "known_error": "In our tests HSE06 closed several narrow gaps, of up to 0.3 eV, and an optical one of 0.75 eV. A zero can also be false where the real crystal has a lower symmetry."}, "notes": ["The remaining notes are on the crystal's structure and ground state.", "r²SCAN puts the magnetic metals Cr, Fe and Co too low in energy beside many of their compounds, so one that has been made can seem unstable, most of all where that element is among its competing phases.", "r²SCAN can give a metal moments that are too large, or that the real one lacks, and can choose the wrong order."], "values": {"band_gap_eV": 0.0}, "structure": {"cell": {"a": 5.05, "c": 8.157}, "sites": [["Mg", "4f", "1/3", "2/3", 0.0626], ["Fe", "6h", 0.8344, 0.6688, 0.25], ["Ge", "2a", 0, 0, 0]], "relaxed_in": "r²SCAN", "starting_structure": "a calculated one from the Alexandria database"}, "ground_state": {"method": "r²SCAN", "program": "dft", "energy_above_hull_meV_per_atom": 146, "band_gap_eV": 0.0, "magnetic_order": "antiferromagnetic"}, "run_times": {"this_property": ["HSE06 single point with band energies (12 atoms, 108 k-points, bands at 9 k-points, spin-polarised): 73 s on 16 vCPUs (AMD EPYC).", "HSE06 single point (12 atoms, 108 k-points, spin-polarised): 28 s on 16 vCPUs (AMD EPYC).", "Together these used 27 vCPU-minutes."]}}